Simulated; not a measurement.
{"formula": "BaAuAs", "space_group": "P6_3/mmc", "property": "surface energy and work function", "of": {"face": "(0 0 0 1)", "termination": "half a plane of Ba, with AuAs at 2.26 Å beneath it as cut"}, "method": {"name": "r²SCAN+rVV10 on a slab", "program": "dft", "known_error": "In our r²SCAN tests, work functions were 0.2 eV too low on average and up to 0.7 (37 faces of 16 crystals), and five elements' mean surface energies within 21% of measurement; compounds' are untested."}, "notes": ["The surface stress is rough: in our test on one face of a metal, it went from 0.8 to 1.9 N/m with the mesh and the thickness.", "The cut leaves half of one plane on each side, and a face that ends in a whole plane can have very different values.", "The cut breaks 16.7 Ba–As (3.47 Å) and 16.7 Ba–Au (3.47 Å) bonds per nm², for the two new faces together.", "The slab is bare and stoichiometric. A learned potential (PET-OMat) chose its cut and starting positions, from which r²SCAN+rVV10 relaxed it. A reconstruction may have been missed, and no other thickness was tried.", "The values leave out spin–orbit coupling."], "caution": "Some of these results are doubtful; see the notes after them.", "structure": {"cell": {"a": 4.553, "c": 9.032}, "sites": [["Ba", "2a", 0, 0, 0], ["Au", "2c", "1/3", "2/3", 0.25], ["As", "2d", "1/3", "2/3", 0.75]], "relaxed_in": "r²SCAN+rVV10", "starting_structure": "a calculated one from the Materials Project", "slab": {"atoms": 24, "thickness_A": 18.1, "surface_cell": {"a": 4.55, "b": 7.89, "gamma": 90.0}}}, "values": {"surface_energy_J_per_m2": 1.03, "work_function_eV": 1.6, "tensile_surface_stress_averaged_over_directions_N_per_m": 0.5, "outer_atoms_move_out_from_slab_middle_A": {"Ba": -0.37}}, "ground_state": {"method": "r²SCAN+rVV10", "program": "dft", "energy_above_hull_meV_per_atom": 0, "magnetic_order": "none"}, "notes_on_the_results": {"notes": ["Those differ slightly, which adds to the error of any difference between the runs, and can by itself fail a check."]}, "run_times": {"this_property": ["The learned potential PET-OMat, first guess at the structure, which DFT may not use (6 atoms): 9 s on 4 vCPUs (AMD EPYC).", "The learned potential PET-OMat, screening and relaxations of candidate slabs, 3 runs (at most 112 atoms): from 23 s (1 face) to 3.0 min (13 faces) on 16 vCPUs (AMD EPYC), summing to 4.0 min.", "r²SCAN+rVV10 relaxation in a fixed cell, 4 runs (cell with vacuum): from 79 s (24 atoms, 40 k-points, 5 steps) to 2.8 min (30 atoms, 32 k-points, 6 steps) on 16 vCPUs (Intel Xeon), summing to 6.9 min.", "r²SCAN+rVV10 single point, 4 runs: from 38 s (12 atoms, 672 k-points) to 77 s (30 atoms, 60 k-points, cell with vacuum) on 16 vCPUs (Intel Xeon), summing to 4.0 min.", "r²SCAN+rVV10 single point, 2 runs (6 atoms): 41 s (1,224 k-points) and 67 s (1,320 k-points) on 4 vCPUs (AMD EPYC).", "r²SCAN+rVV10 single point (24 atoms, 84 k-points, cell with vacuum): 1.9 min on 16 vCPUs (Intel Xeon).", "Together these used 4.6 vCPU-hours.", "These runs were for 4 cuts of its faces together."]}}